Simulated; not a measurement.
{"formula": "Ba5PdI4", "space_group": "C2/m", "property": "relaxed structure and formation energy", "method": {"name": "r²SCAN+rVV10", "program": "our DFT code", "known_error": "On compounds with a large volume per atom in our tests, it missed measured formation enthalpies by 0.06 eV per atom and volumes by 1.7% on average. Its competing phases and elements may have used any of our builds. Put on one zero, their energies agreed within 0.13 meV per atom in nine of ten, but about one magnetic run in fifty ended in another state."}, "notes": ["A learned potential took the relaxation's first steps, and DFT finished it. No distortion of lower symmetry was looked for, except any that an order of spins or orbitals brings, so the crystal may be unstable against one.", "The values with spin–orbit coupling rest on a further run, with no atom moved and the spins started along c. All the others leave it out. In our tests on six compounds, our DFT code and VASP differed by 0.01 eV per atom on average in the coupling's effect on the formation energy.", "The hull is built from a list of measured and predicted phases of these elements, in the same method. Most of those were relaxed by a learned potential and then loosely by DFT, which in a few left the potential's cell as it was.", "In our tests the cohesive energies of 22 transition metals missed by 0.4 eV per atom on average, and a compound carries its elements' errors in proportion.", "The states at the Fermi level are averaged over about 0.1 eV.", "A label such as Ba1 counts that element's sites, in the structure's order.", "The formation energy is relative to bcc Ba, fcc Pd (ferromagnetic in r²SCAN+rVV10, unlike the real metal; the moments lower that metal by about 10 meV per Pd atom) and solid I₂.", "Our list of phases has no other structure of this formula, so none was compared.", "Without a U, r²SCAN+rVV10 can turn an insulating oxide or halide with moments into a metal.", "r²SCAN+rVV10 can give a metal moments that are too large, or that the real one lacks, and can choose the wrong order."], "caution": "Some of these results are doubtful; see the notes after them.", "structure": {"cell": {"a": 15.166, "b": 6.905, "c": 10.826, "beta": 132.69}, "sites": [["Ba", "2a", 0, 0, 0], ["Ba", "4i", 0.2268, 0, 0.8376], ["Ba", "4i", 0.4129, 0, 0.6551], ["Pd", "2b", 0, 0.5, 0], ["I", "4i", 0.0975, 0, 0.413], ["I", "4i", 0.3143, 0, 0.2453]], "relaxed_in": "r²SCAN+rVV10", "before_relaxation": {"source": "a calculated one from the Alexandria database", "space_group": "I4/m", "cell": {"a": 11.127, "c": 7.046}, "sites": [["Ba", "2a", 0, 0, 0], ["Ba", "8h", 0.2354, 0.4023, 0], ["Pd", "2b", 0, 0, 0.5], ["I", "8h", 0.0856, 0.6857, 0]]}}, "values": {"formation_energy_eV_per_atom": -1.382, "energy_above_hull_meV_per_atom": 8, "cohesive_energy_eV_per_atom": 3.52, "band_gap_eV": 0.0, "states_at_fermi_level_per_eV_per_atom": 0.37, "unenhanced_sommerfeld_coefficient_mJ_per_K2_per_mol_of_atoms": 0.88, "density_g_per_cm3": 5.18, "volume_Å3_per_atom": 41.66, "magnetic_order": "antiferromagnetic", "kind_of_order_is_decided_in_this_method": true, "net_moment_μB_per_formula_unit": 0.0, "formation_energy_with_spin_orbit_eV_per_atom": -1.371, "band_gap_with_spin_orbit_eV": 0.0, "states_at_fermi_level_with_spin_orbit_per_eV_per_atom": 0.37, "dimensions_of_bonding": 3, "is_polar": false, "nearest_neighbours_Å": {"Ba–Pd": 3.0, "Ba–I": 3.5}, "neighbours": {"Ba1": "2 Pd at 3.45 Å and 4 I (2 at 3.55 and 2 at 3.64 Å)", "Ba2": "1 Pd at 3.22 Å and 5 I at 3.51 to 3.67 Å", "Ba3": "1 Pd at 3.00 Å and 5 I at 3.50 to 3.59 Å", "Pd": "6 Ba (2 at 3.00, 2 at 3.22 and 2 at 3.45 Å) [octahedron, uneven bonds]", "I1": "6 Ba at 3.51 to 3.67 Å", "I2": "6 Ba at 3.50 to 3.65 Å"}, "lowest_mixture_of_other_formulas": [{"formula": "Ba3PdI2", "space_group": "Immm", "share_of_atoms": 0.6, "formation_energy_eV_per_atom": -1.269, "structure_is_from": "Alexandria"}, {"formula": "BaI2", "space_group": "Pnma", "share_of_atoms": 0.3, "formation_energy_eV_per_atom": -2.096, "structure_is_from": "the Materials Project"}, {"formula": "Ba", "share_of_atoms": 0.1}], "energy_above_that_mixture_meV_per_atom": 8}, "notes_on_the_results": {"notes": ["The crystal's relaxation began in space group I4/m with 10 atoms in the primitive cell, and didn't keep that symmetry.", "Through its 4 I, Ba1 shares edges with 4 Ba, and corners with 12 Ba (Ba–I–Ba 80 to 174°). Through their 5 I, Ba2 and Ba3 each share edges with 8 Ba, and corners with 9 Ba (Ba–I–Ba 76 to 180°). That count leaves out Pd."]}, "run_times": {"relaxation_and_ground_state": ["The learned potential PET-MAD, first guess at the structure, which DFT may not use (10 atoms): 10 s on 4 vCPUs (AMD EPYC).", "Our DFT code, r²SCAN+rVV10 single point, 2 runs (10 atoms): 15 s (96 k-points, light settings) and 27 s (24 k-points, spin-polarised) on 4 vCPUs (Intel Xeon).", "Our DFT code, r²SCAN+rVV10 single point, 6 runs (spin-polarised, light settings): from 4 s (10 atoms, 96 k-points) to 2.0 min (20 atoms, 96 k-points) on 16 vCPUs, summing to 3.5 min.", "Our DFT code, r²SCAN+rVV10 relaxation, 4 runs (spin-polarised): from 10 s (10 atoms, 256 k-points, 2 steps) to 2.0 min (20 atoms, 128 k-points, 4 steps) on 16 vCPUs, summing to 3.5 min.", "Our DFT code, r²SCAN+rVV10 single point with band energies (20 atoms, 128 k-points, bands at 102 k-points, spin-polarised): 3.0 min on 16 vCPUs (Intel Xeon).", "Our DFT code, r²SCAN+rVV10 single point with density of states (20 atoms, 24 k-points, 192-point k-mesh for the density of states, spin-polarised): 1.9 min on 16 vCPUs (Intel Xeon).", "Our DFT code, r²SCAN+rVV10+SOC single point with density of states (20 atoms, 24 k-points, 192-point k-mesh for the density of states): 4.3 min on 16 vCPUs (Intel Xeon).", "Together these used 4.4 vCPU-hours."]}}